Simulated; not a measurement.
{"formula": "CsYHgSe3", "space_group": "Cmcm", "property": "the gap's shift by zero-point motion and by warming, and its slope", "method": {"name": "the gap with temperature, starting from the crystal as relaxed in r²SCAN+rVV10", "program": "VASP 6.6.1; our DFT code; the learned potential PET-OMAD; the learned potential PET-MAD", "settings": {"functional": "r2SCAN"}, "run_in": "r²SCAN", "by_quantity": ["band gap: r²SCAN+rVV10's gap plus its shift to 300 K, by r²SCAN's harmonic phonons, and in part a learned potential's expansion of a structure that it relaxed and DFT didn't", "slope of the gap with temperature, zero-point shift of the gap: r²SCAN's harmonic phonons, and in part a learned potential's expansion of a structure that it relaxed and DFT didn't"], "in_general": "Second-order perturbation theory (Allen, Heine and Cardona, non-adiabatic) shifts the ground state's band edges by PBEsol's or r²SCAN's harmonic phonons, corrected for long polar waves. Thermal expansion comes from a learned potential, which relaxes the crystal itself, and its effect from the ground state's method. Anharmonicity, spin–orbit coupling and excitons are omitted. PBE's zero-point shifts mostly lie within 25% of measured ones (Miglio and others, 2020), and slopes are usually too gentle. A run that names no functional takes r²SCAN where the tool allows that for the crystal, and otherwise PBEsol. In our tests on 15 crystals, r²SCAN's zero-point shifts were 40% over measured ones at the median. PBEsol's shifts are ABINIT's or Quantum ESPRESSO 7.5's, with our own pseudopotentials. r²SCAN's are VASP's, from displaced supercells. Our scripts join the sums and work out α, the expansion, supercells' force constants and, outside ABINIT, the longest waves."}, "caution": "Some of these results are doubtful; see the notes after them.", "structure": {"cell": {"a": 4.237, "b": 15.836, "c": 11.044}, "sites": [["Cs", "4c", 0, 0.2563, 0.25], ["Y", "4a", 0, 0, 0], ["Hg", "4c", 0, 0.549, 0.25], ["Se", "4c", 0, 0.9401, 0.25], ["Se", "8f", 0, 0.3777, 0.5401]], "relaxed_in": "r²SCAN+rVV10", "starting_structure": "a measured one from the Crystallography Open Database"}, "values": {"zero-point_shift_of_the_gap_with_r²SCAN's_phonons_in_meV": -107, "shift_of_the_gap_at_300_K_from_the_static_crystal's_with_r²SCAN's_phonons_in_meV": -247, "change_of_the_gap_with_temperature_near_300_K_with_r²SCAN's_phonons_in_meV/K": -0.613, "change_of_the_gap_with_temperature_near_300_K_at_a_fixed_lattice_with_r²SCAN's_phonons_in_meV/K": -0.554, "zero-point_shift_of_the_gap_at_a_fixed_lattice_with_r²SCAN's_phonons_in_meV": -105, "shift_of_the_gap_at_300_K_at_a_fixed_lattice_with_r²SCAN's_phonons_in_meV": -229, "band_gap_at_300_K_with_r²SCAN's_phonons_in_eV": 1.6, "Fröhlich_coupling_α_of_the_more_strongly_coupled_carrier_with_r²SCAN's_phonons": 2.2}, "notes_on_the_results": {"notes": ["The gap with temperature, by the non-adiabatic theory of Allen, Heine and Cardona in VASP, with r²SCAN's electrons and harmonic phonons in the ground state's own cell. Between the ground state's band edges this calculation has a gap of 1.87 eV.", "At a fixed lattice, zero-point motion moves the valence edge (at Γ) by +54 meV and the conduction edge (at Γ) by −51, and so the gap by −105. At 300 K these are +97, −133 and −229 meV.", "For comparison, the long-range field of polar phonons alone would bind a hole by 44 meV (α = 2.2, with ⟨√m⟩² = 0.73 electron masses), and an electron by 28 meV (α = 1.4, with ⟨√m⟩² = 0.28 electron masses). That is Fröhlich's αħω, with ε∞ = 5.6, ε₀ = 12.5 and a mean polar phonon of 20 meV. The Born charges and ε∞ are by perturbation theory in our DFT code, with r²SCAN.", "The phonons' mean energy is 13 meV. The atoms' root mean square displacements along one axis at 0 and 300 K are, in pm: Se 4.5 and 11.5; Y 4.3 and 11.0; Cs 5.0 and 15.5; Hg 4.2 and 14.1.", "The thermal expansion is by the quasi-harmonic approximation to first order, in the learned potential PET-OMAD, on a structure that the potential relaxed and DFT didn't. Put on the ground state's own cell, it changes the volume by +0.43% at 0 K and +2.35% at 300 K, by which temperature it has changed a by +0.55%, b by +1.19% and c by +0.60%. In r²SCAN+rVV10 that moves the gap by −2 and −18 meV, with a slope of −0.060 meV/K near 300 K. A second learned potential, PET-MAD, gives its own expansion, likewise of a structure that it relaxed, by which the gap in r²SCAN+rVV10 moves by −2 and −18 meV, with a slope of −0.060 meV/K. Such potentials' expansions are typically 10 to 20% off measurement, and they often err on which axis expands more.", "In all, the gap lies −107 meV from the static crystal's at 0 K, and −247 meV at 300 K. Near 300 K it changes by −0.613 meV/K: −0.554 by vibrations and −0.060 by expansion. With r²SCAN+rVV10's static gap of 1.84 eV, that leaves 1.60 eV at 300 K.", "The phonons were calculated in one supercell, of 72 atoms and with one wave vector for its electrons, and interpolated to a mesh of 18×18×8, with a correction for longer polar waves. Halving that mesh moves the shifts at 0 and 300 K by 24 and 22 meV, and the slope by 0.02 meV/K. The sum's broadening, of 20 meV, makes the polar phonons' part of the slope a tenth or two too steep. Spin–orbit coupling is left out, which with Hg can change an edge and its shift."], "on_the_method": {"caveats": ["A second learned potential, PET-MAD, gives its own expansion, likewise of a structure that it relaxed, by which the gap in r²SCAN+rVV10 moves by −2 and −18 meV, with a slope of −0.060 meV/K. Such potentials' expansions are typically 10 to 20% off measurement, and they often err on which axis expands more."]}}, "run_times": {"this_calculation": ["Our DFT code, r²SCAN single point (12 atoms, 40 k-points): 11 s on 4 vCPUs (AMD EPYC).", "Our DFT code, r²SCAN DFPT permittivity and Born charges with their ground state (12 atoms, 40 k-points, further k-points of its own for the field's response): 2.2 min on 16 vCPUs (Intel Xeon).", "The learned potential PET-OMAD, relaxation, and quasi-harmonic phonons in supercells (12-atom unit cell): 69 s on 4 vCPUs (Intel Xeon).", "Our DFT code, r²SCAN+rVV10 single point, 7 runs (12 atoms, 120 k-points): 15 to 16 s each on 4 vCPUs (AMD EPYC), summing to 1.8 min.", "Our DFT code, r²SCAN+rVV10 single point with band energies, 7 runs (12 atoms, 24 k-points, bands at 54 k-points): 15 to 25 s each on 16 vCPUs, summing to 2.4 min.", "The learned potential PET-MAD, relaxation, and quasi-harmonic phonons in supercells (12-atom unit cell): 90 s on 4 vCPUs (Intel Xeon)."]}}